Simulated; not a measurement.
{"formula": "Co3Ir", "space_group": "Pmm2", "property": "Mössbauer parameters", "of": {"nucleus": "193Ir"}, "method": {"name": "r²SCAN", "program": "dft", "known_error": "These runs use the DFT code's usual PAW data, as the ground state did."}, "notes": ["The hyperfine field rests on the calculated magnetic order, leaves out its orbital and dipolar parts, which can be as large, and isn't given as a value. It has hardly been tested at this nucleus, and may be several times off.", "Spin–orbit coupling is left out, which can move the gradients at and beside Ir. In our tests it moved some heavy elements' by next to nothing, and Bi's in Bi₂Se₃ by over half.", "The gradients are those of the magnetic state, whose order, uneven filling of the orbitals or slight distortion can give a site a gradient or an asymmetry that the structure's symmetry forbids.", "The remaining notes are on the crystal's structure and ground state.", "r²SCAN puts the magnetic metals Cr, Fe and Co too low in energy beside many of their compounds, so one that has been made can seem unstable, most of all where that element is among its competing phases.", "r²SCAN can give a metal moments that are too large, or that the real one lacks, and can choose the wrong order."], "caution": "The crystal's structure or ground state is in some doubt; see the notes after the results.", "values": {"sites": {"Ir": {"isomer_shift_mm_per_s": 0.99, "quadrupole_splitting_mm_per_s": 0.76, "Vzz_1e21_V_per_m2": 4.47, "asymmetry": 0.78, "Vzz_axis": "along c", "contact_hyperfine_field_T": null}}}, "structure": {"cell": {"a": 2.62, "b": 4.111, "c": 4.383}, "sites": [["Co", "1a", 0, 0, 0], ["Co", "1b", 0, 0.5, 0.3378], ["Co", "1c", 0.5, 0, 0.4806], ["Ir", "1d", 0.5, 0.5, 0.837]], "relaxed_in": "r²SCAN", "starting_structure": "a calculated one from the Alexandria database"}, "ground_state": {"method": "r²SCAN", "program": "dft", "energy_above_hull_meV_per_atom": 31, "magnetic_order": "ferromagnetic"}, "notes_on_the_results": {"notes": ["The parameters are for atoms at rest. Velocities are for the γ ray of 73 keV. The splitting has the sign of eQVzz, for the ground level's tabulated quadrupole moment Q of +751 mb (Stone, IAEA, INDC(NDS)-0833, 2021).", "At Ir the calculation gives a contact hyperfine field of −82.3 T, counted as positive along the crystal's net spin moment.", "By Löwdin's projections in the DFT code, Ir's d orbitals hold 8.07 electrons, and dxy + dx²−y² − (dxz + dyz)/2 − dz² is −0.03, with z along the axis of Vzz. These counts move charge from anions to cations, so they compare only between sites with like neighbours, and to about 0.03 electron. A positive imbalance makes Vzz more positive, but uneven p orbitals, which aren't counted, often outweigh it.", "The isomer shift is against Ir metal, from the density at the nucleus by a straight line that is fitted to the measured shifts of 7 sites. So few sites make the known error itself unsure, and five of them are complex ions, which we calculated in salts of our own choice.", "The remaining notes are on the crystal's structure and ground state.", "Another structure of this formula, one built by analogy with a form of Mn₃Ir, in space group P6_3/mmc, lies 15 meV per atom below the crystal."]}, "run_times": {"this_property": ["r²SCAN single point with electric field gradients (4 atoms, 20,520 k-points, spin-polarised): 3.4 min on 16 vCPUs (Intel Xeon).", "r²SCAN single point with electric field gradients on a coarser k-mesh as a check (4 atoms, 8,008 k-points, spin-polarised): 2.5 min on 16 vCPUs (Intel Xeon).", "r²SCAN single point (4 atoms, 4,356 k-points, spin-polarised): 61 s on 16 vCPUs (AMD EPYC).", "Together these used 1.8 vCPU-hours."]}}